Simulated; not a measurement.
{"step": "Al(C2H5)Cl2* → AlCl2* + C2H5*", "face": "Al₃Ti(110)", "about": "Part of a network of reactions for the thermal atomic layer deposition of Al3Ti on itself. The slab was cut from the crystal at rev-vdW-DF2's lattice (a = 3.833, c = 8.610 Å), and is 8.1 Å thick, with its lowest 57% of atoms held and Al outermost. In rev-vdW-DF2 it had the lowest surface energy of 23 endings of 9 low-index faces that aren't polar, each in its smallest cell, at chemical potentials midway between those of the film's equilibria with its two neighbouring solids. In rev-vdW-DF2's tests of this slab with Cl, CO and an adatom, a finer k-mesh than the energies' moved an energy of adsorption by up to 0.03 eV (1.9%), a wider cell (where the site was the same) by 0.007 eV (0.5%), and more held layers by 0.07 eV (4.5%), where the percentages are of those energies' mean size.", "method": "Plane-wave PAW DFT in our DFT code. rev-vdW-DF2 made the structures and vibrations, from starts that learned potentials proposed, and r²SCAN+rVV10, optB88-vdW and RPBE are single points on those structures. optB88-vdW is close kin to rev-vdW-DF2, so their agreement shows little, and RPBE has no dispersion, so it binds large fragments too weakly. A star marks what is adsorbed. Each fragment is alone in its cell on a clean face, where a film that grows is crowded and rough. Energies are electronic, with no zero-point energy unless they say so. The slab is Al66Ti18, with its lowest 48 atoms held, in a cell of 1.40 nm² by 27.5 Å, with a dipole correction. Its k-mesh is 2×2 shifted for structures and 3×3 shifted for energies, which are extrapolated from a Gaussian smearing of 0.2 eV. Each energy had a search for lower electronic states. rev-vdW-DF2's also tested for a magnet, and the other methods have spin only where it found one. Wavenumbers are with the slab held still, so by the reduced mass the stretch of a bond to one of its atoms is too low, by up to about half where that atom is much the lighter. Reactants and products are each at their lowest found, and apart, from runs that aren't among those timed here. Free molecules and solids were relaxed in rev-vdW-DF2 too, in cells and meshes of their own, and each method has one cutoff for them and the slab. Atoms count as bonded within 1.22 times the sum of their covalent radii plus 0.1 Å, and hollows of different stacking aren't told apart.", "search": "The learned potential PET-MAD began 18 scans and 40 guesses with the bonds half made, and refined the lowest, which it also tried at 24 other places. Another learned potential climbed from 32 copies of the lowest tops. DFT tried 3 of the lowest paths, and a lower one may exist. Moves between sites and conformers are taken to be faster than the step. One calculator jumped between all these structures, which is the likely cause of any warning on its trajectory's energy.", "known_errors": ["Against 15 barriers of small molecules on Ru, Rh, Ir and NiAl, derived from measurements (three are those of functionals that match molecular beams, one of them RPBE), the mean absolute error was 0.41 eV (46% of the mean size) in rev-vdW-DF2, 0.50 (55%) in r²SCAN+rVV10, 0.35 (39%) in optB88-vdW and 0.16 (18%) in RPBE. On average rev-vdW-DF2 put the 7 from the gas 0.56 eV (77%) too low, the 5 splittings on the surface 0.29 eV (31%) too low and the 3 recombinations 0.28 eV (22%) too high. In rev-vdW-DF2, 29 differences between them of over 0.2 eV (0.87 on average) were 58% off, and 86% had the right sign. So rev-vdW-DF2 missed our pass mark (0.2 eV and 25%, with differences under 50% off and 85% right in sign). RPBE met it. Trends between faces are barely tested. No measured case had a halogen, a precursor or a large ligand, or was on Mo or a silicide.", "In all 26 whole reactions that were checked against tabulated enthalpies (of metal halides, carbonyls and RuO₄), all four methods put the way from the gaseous precursor to the film too far uphill, by a mean 1.6 to 1.9 eV a molecule (47% to 57% of the mean size). Their spread doesn't show this error, and how it's shared among the steps is unknown.", "A random 162 steps were searched again on PET-MAD alone, about three times as hard and from another seed. In rev-vdW-DF2 its top was over 0.1 eV lower (about 14% of a typical barrier) in 24, and that much higher in 11. Only 10 of the lower ones were converged saddles that lead to the products, and those were at most 0.5 eV lower.", "As a test of the program alone, VASP made r²SCAN+rVV10 single points on the same structures for 1099 steps of smaller fragments without spin. Its barriers differed from our DFT code's by a mean 0.004 eV (0.6% of their mean size), and by at most 0.03."], "outcome": "The top is a saddle that was converged on DFT's forces, with a negative curvature along its mode. DFT relaxations from its two sides gave the structures before and after it. Those could stop at 0.05 eV/Å, so either may be a shelf and no true minimum.", "top_above_the_reactants_eV": {"rev-vdW-DF2": 0.38, "r²SCAN+rVV10": 0.38, "optB88-vdW": 0.42, "RPBE": 0.45, "range": "0.07 eV, 17% of their mean size (0.04 eV without RPBE)"}, "top_above_the_free_molecule_eV": {"rev-vdW-DF2": -1.45, "r²SCAN+rVV10": -1.55, "optB88-vdW": -1.41, "RPBE": -0.41, "range": "1.14 eV, 95% of their mean size (0.14 eV without RPBE)", "signs": "agree"}, "reaction_energy_eV": {"rev-vdW-DF2": 0.33, "r²SCAN+rVV10": 0.39, "optB88-vdW": 0.34, "RPBE": 0.2, "range": "0.19 eV, 60% of their mean size (0.06 eV without RPBE)", "signs": "agree"}, "rates": {"about": "By transition-state theory, at kT/h over the highest in free energy of the top and the two sides, with no tunnelling, diffusion or count of equivalent paths. Where two fragments meet, a constant is per site, and is to be multiplied by both coverages. The adsorbate's atoms vibrate harmonically on a rigid slab, with imaginary modes and those under 50 cm⁻¹ raised to that, which understates the entropy of what is loosely bound.", "°C": [200, 300, 400], "forward": {"rev-vdW-DF2_zero_point_change_to_the_top_eV": -0.02, "rev-vdW-DF2_prefactor_over_the_top_at_300_°C_per_s": "1.8e+12", "log10_rate_constant_per_s": {"rev-vdW-DF2": [8.4, 9.1, 9.6], "r²SCAN+rVV10": [8.4, 9.1, 9.6], "optB88-vdW": [8.0, 8.8, 9.3], "RPBE": [7.6, 8.5, 9.0], "range": [0.8, 0.6, 0.6], "range_without_RPBE": [0.4, 0.3, 0.3]}}, "backward": {"rev-vdW-DF2_zero_point_change_to_the_top_eV": -0.01, "rev-vdW-DF2_prefactor_over_the_top_at_300_°C_per_s": "3.7e+11", "log10_rate_constant_per_s": {"rev-vdW-DF2": [11.1, 11.2, 11.3], "r²SCAN+rVV10": [11.7, 11.7, 11.7], "optB88-vdW": [10.8, 11.0, 11.1], "RPBE": [9.0, 9.5, 9.8], "range": [2.7, 2.2, 1.9], "range_without_RPBE": [0.9, 0.7, 0.6]}}, "from_the_gas": {"about": "Of an ideal gas that is trapped at every collision, and then either leaves or takes this step, on 15 sites a nm².", "collisions_per_site_and_s_at_10_Pa": [7200.0, 6500.0, 6000.0], "log10_chance_per_collision": {"rev-vdW-DF2": [0.0, 0.0, 0.0], "r²SCAN+rVV10": [0.0, 0.0, 0.0], "optB88-vdW": [0.0, 0.0, 0.0], "RPBE": [-1.4, -2.0, -2.4], "range": [1.4, 2.0, 2.4], "range_without_RPBE": [0.0, 0.0, 0.0]}}}, "in_rev-vdW-DF2": {"apart": {"Al(C2H5)Cl2*": "Al to 4 Al and 1 Ti; Cl to 1 Al (×2)", "AlCl2*": "Al to 4 Al and 1 Ti; Cl to 1 Al", "C2H5*": "C to 1 Al"}, "along_the_path": {"before": {"eV_against_the_top_on_the_structures_mesh": -0.38, "parting_Al1–C2_Å": 1.99, "bonded": "Al to 4 Al and 1 Ti; Cl to 1 Al (×2)"}, "top": {"eV_against_the_top_on_the_structures_mesh": 0.0, "parting_Al1–C2_Å": 2.1, "bonded": "Al to 3 Al and 1 Ti; C to 1 Al; Cl to 1 Al (×2)"}, "after": {"eV_against_the_top_on_the_structures_mesh": -0.1, "parting_Al1–C2_Å": 3.09, "bonded": "Al to 4 Al and 1 Ti; C to 1 Al; Cl to 1 Al"}}, "at_the_top": {"bonds_to_the_slab_Å": {"Al1–Al(s)": [2.62, 2.9, 2.92], "Al1–Ti(s)": [2.76], "C2–Al(s)": [2.52], "Cl9–Al(s)": [2.53], "Cl10–Al(s)": [2.54]}, "own_bonds_Å": {"Al1–C2": 2.1, "C2–C5": 1.53, "Al1–Cl9": 2.3, "Al1–Cl10": 2.32}, "bader_charge_e": -1.14, "bader_charges_e": {"Al1": 1.35, "C2": -0.75, "C5": 0.03, "Cl9": -0.86, "Cl10": -0.86}, "work_function_eV": {"clean": 4.3, "with_it": 4.39}, "d_band_centre_of_the_bonded_atoms_when_clean_eV": 1.23, "largest_move_of_a_slab_atom_Å": 0.1, "wavenumbers_cm-1": "58i 51 63 75 94 119 128 141 172 184 223 270 325 357 440 483 872 942 995 1167 1192 1359 1367 1406 1438 2860 2863 2904 2954 3006", "structure_Å": "Al1 0.00 0.00 1.44; C2 1.23 -1.33 2.50; H3 1.18 -2.44 2.36; H4 0.55 -1.20 3.36; C5 2.64 -0.93 2.93; H6 2.92 -1.39 3.90; H7 3.42 -1.25 2.21; H8 2.75 0.16 3.04; Cl9 0.60 1.93 2.55; Cl10 -1.92 -0.87 2.40; Ti(s) -0.33 0.22 -1.29; Al(s) 1.03 2.38 0.09; Al(s) -1.74 -1.88 0.08; Al(s) 1.07 -1.95 0.06"}}, "notes": ["No barrier was sought between the gas and its adsorbed state."], "run_times": ["a search for a fragment's poses with the learned potential PET-MAD (94 atoms): 607 s on 16 vCPUs (AMD EPYC).", "a search for a step's saddles with the learned potential PET-MAD (94 atoms): 1,087 s on 16 vCPUs (Intel Xeon).", "rev-vdW-DF2 search for a saddle and its ends in our DFT code, with the learned potential PET-MAD choosing the steps, 2 runs (94 atoms): 125 to 1,710 s each on 16 vCPUs (AMD EPYC, Intel Xeon).", "rev-vdW-DF2 relaxation of a slab in our DFT code (84 atoms): 22 s on 16 vCPUs (AMD EPYC).", "rev-vdW-DF2 single point on a slab in our DFT code, with a search for lower electronic states, 3 runs (84 to 94 atoms): 15 to 560 s each on 16 vCPUs (AMD EPYC, Intel Xeon).", "r²SCAN+rVV10 single point on a slab in our DFT code, with a search for lower electronic states, 2 runs (84 to 94 atoms): 85 to 310 s each on 16 vCPUs (AMD EPYC, Intel Xeon).", "optB88-vdW single point on a slab in our DFT code, with a search for lower electronic states, 2 runs (84 to 94 atoms): 29 to 163 s each on 16 vCPUs (AMD EPYC, Intel Xeon).", "RPBE single point on a slab in our DFT code, with a search for lower electronic states, 2 runs (84 to 94 atoms): 21 to 34 s each on 16 vCPUs (AMD EPYC).", "searches for saddles and their ends with a learned potential, and not DFT (94 atoms): 32 s on one shared H100.", "rev-vdW-DF2 force constants of an adsorbate by finite differences in our DFT code, 2 runs (94 atoms): 360 to 576 s each on 16 vCPUs (AMD EPYC)."]}